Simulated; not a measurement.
{"formula": "BS", "space_group": "R-3m", "property": "self-trapping of a carrier as a small polaron", "of": {"carrier": "hole"}, "method": {"name": "r²SCAN+rVV10 supercell at one k-point, searched from several distortions in PBEsol, with the carrier's self-interaction avoided by taking its energy from an orbital of the distorted, neutral cell and its forces from a run with a twentieth of it", "program": "VASP 6.6.1, with our DFT code for the permittivities", "known_error": "In 34 cases in oxides and halides, of which only three were free holes, it agreed with measurement on whether a carrier traps itself."}, "notes": ["A starting distortion around a single atom was calculated for B and S.", "The remaining notes are on the crystal's structure and ground state.", "The gap in r²SCAN+rVV10 is typically 20 to 30% too narrow, by our tests."], "values": {"trapping_energy_eV": 0.0}, "structure": {"cell": {"a": 3.05, "c": 20.446}, "sites": [["B", "6c", 0, 0, 0.0415], ["S", "6c", 0, 0, 0.251]], "relaxed_in": "r²SCAN+rVV10", "starting_structure": "a calculated one from the Open Quantum Materials Database"}, "ground_state": {"method": "r²SCAN+rVV10", "program": "our DFT code", "energy_above_hull_meV_per_atom": 0, "magnetic_order": "none"}, "notes_on_the_results": {"notes": ["The supercell has 64 atoms, and its images lie 9.8 Å apart. In that cell, at one mean-value k-point, away from Γ, VASP relaxed five starting distortions with PBEsol, in which none bound the hole, and then the likeliest of them with r²SCAN+rVV10. In r²SCAN+rVV10, at that k-point, the undistorted cell's highest filled orbital is 52% on S and 48% on B, counting only what lies within spheres about the atoms.", "No self-trapped hole was found. From the likeliest starting structure it spread too far to count as localised in both functionals, even when the forces that it exerts on the atoms were artificially increased. So the trapping energy is given as 0. A large polaron, wider than the cell, isn't ruled out."]}, "run_times": {"this_property": ["Our DFT code, r²SCAN single point, 2 runs (4 atoms): 2 s (200 k-points) and 3 s (722 k-points) on 4 vCPUs (Intel Xeon 6975P-C).", "Our DFT code, r²SCAN single point with band energies, 2 runs (4 atoms, 200 k-points): 5 s (bands at 34 k-points) and 12 s (bands at 105 k-points) on 4 vCPUs (Intel Xeon).", "Our DFT code, r²SCAN DFPT Γ-point phonons, permittivity and Born charges with their ground state (4 atoms, 200 k-points, further k-points of its own for the field's response): 16 s on 4 vCPUs (AMD EPYC)."]}}